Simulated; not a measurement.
{"formula": "BiGe2Te4", "space_group": "Cmcm", "property": "orbital make-up of the electronic states", "method": {"name": "r²SCAN+rVV10, with Löwdin's projections of the states", "program": "our DFT code", "known_error": "In our tests on 61 crystals, our DFT code and VASP agreed within 0.05 eV on a centre and 1 point on a share nine times in ten, but another choice of orbitals often changes a share by 10 to 60% of itself, and typically moves a centre by 0.1 eV, or by 0.3 for an early metal's d and 0.7 for a metal's p."}, "notes": ["Our DFT code projects the states on free atoms' orbitals, made orthogonal by Löwdin's method, and our own script averages over energy, so counts and shares are approximate.", "A shell's centre is the mean energy of the middle 80% of its filled states, over all its element's atoms, and its marks are the means around their 10% and 90% points. Its count includes its share of the bonds, so a formally empty shell has one too.", "Energies are from the Fermi level, and states are counted down to −17 eV. A shell may have gaps between its marks, so its centre is a mean and needn't be a level. Weight in a distant band can pull a mark far out, and the centre too.", "Densities of states are of both spins, and are converged to about 5%, except beside narrow peaks and in dips. Those at the Fermi level are averaged over about 0.1 eV, so beside a steep edge they take in its tail.", "The rest of the states lies in shells that aren't named, such as most elements' outer s, or in no orbital, as between the atoms.", "These states are calculated without spin–orbit coupling, which would split Bi 6p and Te 5p."], "values": {"filled_shells": {"Bi 6s": {"electrons_per_atom": 2.0, "centre_eV": -10.99, "lower_mark_eV": -13.0, "upper_mark_eV": -5.7}, "Bi 6p": {"electrons_per_atom": 2.7, "centre_eV": -3.34, "lower_mark_eV": null, "upper_mark_eV": -1.2}, "Ge 4s": {"electrons_per_atom": 1.8, "centre_eV": -7.63, "lower_mark_eV": -11.9, "upper_mark_eV": -1.3}, "Ge 4p": {"electrons_per_atom": 2.3, "centre_eV": null, "lower_mark_eV": null, "upper_mark_eV": -1.3}, "Te 5s": {"electrons_per_atom": 1.8, "centre_eV": -11.01, "lower_mark_eV": -12.7, "upper_mark_eV": -6.4}, "Te 5p": {"electrons_per_atom": 4.2, "centre_eV": -2.54, "lower_mark_eV": -6.1, "upper_mark_eV": -0.5}}, "states_at_the_fermi_level_per_eV_per_atom": 0.56, "mean_states_per_eV_per_atom_in_ranges_from_the_fermi_level": {"−1.5 to 0 eV": 0.65, "−0.3 to 0 eV": 0.65, "0 to 0.3 eV": 0.37, "0 to 1.5 eV": 0.3}, "shares_at_the_fermi_level_percent": {"Te 5p": 67, "Ge 4s": 15, "Bi 6p": 7, "Ge 4p": 7, "Te 5s": 2, "Bi 6s": 1, "the rest": 3}, "states_at_the_fermi_level_per_eV_per_atom_of_its_element": {"Bi 6s": 0.021, "Bi 6p": 0.27, "Ge 4s": 0.3, "Ge 4p": 0.13, "Te 5s": 0.015, "Te 5p": 0.66}}, "structure": {"cell": {"a": 4.198, "b": 13.647, "c": 14.149}, "sites": [["Bi", "4c", 0, 0.0887, 0.25], ["Ge", "8f", 0, 0.3608, 0.0547], ["Te", "4a", 0, 0, 0], ["Te", "4c", 0, 0.4326, 0.25], ["Te", "8f", 0, 0.2699, 0.6224]], "relaxed_in": "r²SCAN+rVV10", "starting_structure": "a calculated one from the Alexandria database"}, "ground_state": {"method": "r²SCAN+rVV10", "program": "our DFT code", "energy_above_hull_meV_per_atom": 127, "magnetic_order": "none"}, "notes_on_the_results": {"notes": ["Part of Ge 4p lies far down, among the s bands, which pull its lower mark down to −11.2 eV, and can pull its centre too, which comes out at −4.09 eV, so neither is given as a value.", "Part of Bi 6p lies far down, among the s bands, which pull its lower mark down to −8.5 eV, so that isn't given as a value.", "Within 1.5 eV of the Fermi level the density of states, per eV and atom and averaged over about 0.1 eV, is highest (0.80) at −1.00 eV. Within 1.5 eV of the Fermi level it is lowest (0.12) at +0.75 eV."]}, "run_times": {"this_property": ["Our DFT code, r²SCAN+rVV10 single point with density of states (14 atoms, 243 k-points, 1,280-point k-mesh for the density of states): 66 s on 16 vCPUs (AMD EPYC)."]}}